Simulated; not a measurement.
{"formula": "CuNb2O6", "space_group": "P2_1/c", "property": "lattice thermal conductivity", "of": {"temperature_K": 600}, "method": {"name": "the phonons' Boltzmann equation with three-phonon, four-phonon and isotope scattering but none by spins, and wave-like tunnelling between branches, on forces from r²SCAN", "program": "The DFT code, phono3py 4.13 and FourPhonon 1.3, with our own scripts for the force constants", "known_error": "In our test of r²SCAN near 300 K on 7 crystals with such strongly damped phonons, it was typically a factor of 1.4 from the measured value, and mostly too low. None of those was a metal or a magnet, or held hydrogen."}, "notes": ["The conductivity is a mean over directions, for the perfect lattice as it is at 0 K, whether or not that survives to this temperature.", "The force constants were fitted to the forces in 36 randomly displaced supercells, with Born charges found by perturbation theory with PBEsol+U, on the crystal as relaxed in that, with a U of 7 eV on Cu.", "The forces are those of the antiferromagnetic state that was calculated, at 0 K. Heat that the spins carry is left out, and so is their scattering of phonons. That scattering would lower the lattice's part, above all where the spins are disordered. In our test at 300 K, MnF₂, MnO and MnTe, and NiO and Fe₂O₃ with a U, came out at 0.7 to 1.4 times their measured conductivities, but Cr₂O₃ at 3.4 times.", "The strongest bonds set the cubic forces' share, which says little of a loosely held atom.", "The carriers' medians are weighted by the heat that each mode carries, and that of the free path needn't be the product of the other two. These medians follow whichever modes still carry the heat, so more scattering can raise them.", "Branches are counted from the lowest at each wavevector.", "The phonons' mesh has 147 wavevectors, and a listed mode's share of the heat is that of all its equivalent wavevectors together. The modes nearest Γ also stand for the longer waves that the mesh misses, so their shares, and those of the lowest frequencies, depend on the mesh. The four-phonon rates are sampled at random, so the lifetime and share of a mode that is scattered mostly that way can be far off.", "Tunnelling between branches is in the conductivity, and is left out of the shares of the heat and of the medians.", "The grains' walls are taken to scatter every phonon. The values by axis within one grain have the bulk crystal's tunnelling.", "An element's sites are numbered in the order in which the structure lists them.", "The heat capacity and the diffusivity too are the vibrations' alone.", "Wavevectors q are in the reciprocal axes of the conventional cell.", "The remaining notes are on the crystal's structure and ground state.", "r²SCAN can choose the wrong magnetic order, or give one to a crystal that really has none."], "caution": "Some of these results are doubtful; see the notes after them.", "structure": {"cell": {"a": 4.999, "b": 14.221, "c": 5.786, "beta": 92.35}, "sites": [["Cu", "4e", 0.2497, 0.0023, 0.1537], ["Nb", "4e", 0.2372, 0.6584, 0.2084], ["Nb", "4e", 0.2707, 0.1623, 0.6517], ["O", "4e", 0.0511, 0.5987, 0.9321], ["O", "4e", 0.073, 0.5773, 0.4068], ["O", "4e", 0.0978, 0.246, 0.3452], ["O", "4e", 0.4012, 0.7449, 0.9133], ["O", "4e", 0.4443, 0.0789, 0.8397], ["O", "4e", 0.4363, 0.0967, 0.3562]], "relaxed_in": "r²SCAN", "starting_structure": "a measured one from the Crystallography Open Database"}, "values": {"conductivity_W_per_m_K": 2.4, "conductivity_by_axis_W_per_m_K": {"a": 3.2, "b": 1.9, "c": 2.0}, "principal_conductivities_W_per_m_K": [1.9, 1.9, 3.4], "isotopically_pure_conductivity_W_per_m_K": 2.4, "conductivity_in_100_nm_grains_W_per_m_K": 2.1, "conductivity_by_axis_within_one_100_nm_grain_W_per_m_K": {"a": 2.9, "b": 1.7, "c": 1.8}, "frequency_below_which_heat_is_carried_in_100_nm_grains_cm-1": {"50%": 71, "90%": 306}, "percent_of_heat_by_the_lowest_three_branches_in_100_nm_grains": 54, "lattice_thermal_diffusivity_mm2_per_s": 0.71, "isochoric_heat_capacity_MJ_per_m3_K": 3.34, "heat_carriers": {"median_free_path_nm": 9.5, "median_speed_km_per_s": 2.7, "median_lifetime_ps": 3.4, "percent_of_heat_capacity_that_carries_half_the_heat": 0.66}, "frequency_below_which_heat_is_carried_cm-1": {"50%": 62, "90%": 267}, "percent_of_heat_by_frequency_cm-1": {"0 to 50": 40, "50 to 100": 32, "100 to 150": 8, "150 to 200": 7, "200 to 250": 3, "250 to 300": 2, "300 to 350": 2, "350 to 400": 1, "400 to 450": 1, "over 450": 5}, "percent_of_heat_by_branch": {"1": 24, "2": 22, "3": 14, "4": 5, "5": 4, "6": 2, "7 to 108": 29}, "modes_that_carry_the_most_heat": [{"branch": 1, "at": "q = (0, 1/3, 1/7)", "equivalent_wavevectors": 4, "frequency_cm-1": 32, "speed_km_per_s": 2.8, "lifetime_ps": 22, "percent_of_heat": 4.9}, {"branch": 3, "at": "q = (1/7, 0, 0)", "equivalent_wavevectors": 2, "frequency_cm-1": 60, "speed_km_per_s": 5.5, "lifetime_ps": 6.3, "percent_of_heat": 3.7}, {"branch": 2, "at": "q = (0, 1/3, 0)", "equivalent_wavevectors": 2, "frequency_cm-1": 29, "speed_km_per_s": 3.6, "lifetime_ps": 16, "percent_of_heat": 3.3}, {"branch": 1, "at": "q = (1/7, 1/3, 0)", "equivalent_wavevectors": 4, "frequency_cm-1": 38, "speed_km_per_s": 3.1, "lifetime_ps": 9.6, "percent_of_heat": 2.9}, {"branch": 2, "at": "q = (1/7, 1/3, 0)", "equivalent_wavevectors": 4, "frequency_cm-1": 41, "speed_km_per_s": 3.2, "lifetime_ps": 9.2, "percent_of_heat": 2.9}, {"branch": 3, "at": "q = (0, 0, 1/7)", "equivalent_wavevectors": 2, "frequency_cm-1": 44, "speed_km_per_s": 5.1, "lifetime_ps": 6.7, "percent_of_heat": 2.8}, {"branch": 1, "at": "q = (1/7, 0, 0)", "equivalent_wavevectors": 2, "frequency_cm-1": 33, "speed_km_per_s": 3.4, "lifetime_ps": 12, "percent_of_heat": 2.7}, {"branch": 2, "at": "q = (1/7, 0, 0)", "equivalent_wavevectors": 2, "frequency_cm-1": 35, "speed_km_per_s": 3.6, "lifetime_ps": 10, "percent_of_heat": 2.6}], "heat_capacity_weighted_anharmonic_linewidth_percent_of_frequency": 4.8, "cubic_forces_at_classical_thermal_displacements_percent_of_harmonic": 21, "four_phonon_percent_of_heat_carrying_phonons_scattering": 16, "tunnelling_percent_of_conductivity": 37}, "ground_state": {"method": "r²SCAN", "program": "dft", "energy_above_hull_meV_per_atom": 2, "magnetic_order": "antiferromagnetic"}, "notes_on_the_results": {"notes": ["The direction of the lowest principal value lies along b.", "The conductivity would be 15% higher without four-phonon scattering, and unchanged in the relaxation-time approximation.", "Our own correction for the longest sound waves, which phono3py's mesh samples poorly, gives 11% of the conductivity.", "Tunnelling isn't calculated again for the mean values without four-phonon scattering, with one isotope of each element and in grains, but is held at 0.88 W/(m K).", "By the fitted force constants, the lowest optical mode at Γ is 60 cm⁻¹, moving the atoms mostly along c, with 69% of its kinetic energy on Nb (35% on Nb1 and 34% on Nb2) and 29% on O; and the lowest mode of the waves that double the cell, at q = (0, 1/2, 0), is 30 cm⁻¹, moving the atoms mostly along c, with 55% of its kinetic energy on Nb (29% on Nb1 and 26% on Nb2), 28% on O and 17% on Cu. Under 40 cm⁻¹ the fit can be off by tens of cm⁻¹, and can hide a weak instability.", "At 600 K its phonons are strongly damped. Heat then also shifts their frequencies, which is left out, and can change the value by a third or more.", "A separate calculation of its harmonic spectrum, by frozen waves, found no imaginary mode at its own wavevectors.", "The remaining notes are on the crystal's structure and ground state.", "Without a U, the gap in r²SCAN of a compound with moments on an open d shell can be several times too narrow."]}, "run_times": {"this_property": ["Drawing of randomly displaced supercells: 9 s on 4 vCPUs (AMD EPYC).", "r²SCAN single point, 38 runs (spin-polarised): from 1.9 min (216 atoms, 3 k-points) to 5.5 min (288 atoms, 4 k-points) on 16 vCPUs (AMD EPYC), summing to 2.3 h.", "r²SCAN single point, 2 runs (360 atoms, 2×2×2 k-mesh, spin-polarised): 15 min each on 32 vCPUs (Intel Xeon).", "PBEsol+U single point, 3 runs (72 atoms, spin-polarised): from 18 s (12 k-points) to 48 s (48 k-points) on 16 vCPUs (AMD EPYC), summing to 88 s.", "PBEsol+U search for the lowest filling of the orbitals (72 atoms, 4 k-points, spin-polarised, light settings): 2.1 min on 16 vCPUs (AMD EPYC).", "PBEsol+U relaxation (72 atoms, 12 k-points, spin-polarised, 6 steps): 52 s on 16 vCPUs (AMD EPYC).", "PBEsol+U single point with band energies, 3 runs (72 atoms, 48 k-points, spin-polarised): from 67 s (bands at 10 k-points) to 1.9 min (bands at 50 k-points) on 16 vCPUs (AMD EPYC), summing to 4.7 min.", "PBEsol+U DFPT permittivity and Born charges with their ground state (72 atoms, 20 k-points, 24-point k-mesh for the field's response in a reduced basis, spin-polarised): 30 min on 32 vCPUs (AMD EPYC).", "phono3py and FourPhonon, phonon Boltzmann transport with three-phonon scattering and randomly sampled four-phonon processes, after a fit of force constants to given forces (36 atoms, 147 three-phonon q-points): 14 min on 16 vCPUs (AMD EPYC).", "Together these used 75 vCPU-hours."]}}